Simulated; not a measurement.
{"formula": "Rb3LiCu2F9", "space_group": "P-3m1", "property": "refractive index and optical absorption", "method": {"name": "r²SCAN by independent particles, moved to HSE06's gap, without excitons, local fields, phonons or spin–orbit coupling", "program": "dft", "known_error": "We have no test on magnets, and in our tests on 54 other crystals with direct gaps over 1.2 eV, it missed the refractive index measured below the gap by 3% on average."}, "notes": ["In a magnet one shift for all transitions is crude, and those within an ion's own shell, which colour many such crystals, are missing. Its magnetic order, with its orbitals, has less symmetry than the given structure, and so adds to any difference between polarisations. Domains, or warmth, would average that part out.", "HSE06 can hold up moments and open a false gap in a compound of more than divalent copper that is really a metal.", "The onsets share the error of HSE06's gap. In our tests on 44 magnetic insulators of 3d metals, HSE06 missed the measured gap, mostly an edge of absorption, by 0.7 eV on average, and was usually too wide.", "The remaining notes are on the crystal's structure and ground state.", "r²SCAN can choose the wrong magnetic order, or give one to a crystal that really has none."], "caution": "Some of these results are doubtful; see the notes after them.", "structure": {"cell": {"a": 5.735, "c": 7.049}, "sites": [["Rb", "1a", 0, 0, 0], ["Rb", "2d", "1/3", "2/3", 0.3441], ["Li", "1b", 0, 0, 0.5], ["Cu", "2d", "1/3", "2/3", 0.8354], ["F", "3e", 0.5, 0, 0], ["F", "6i", 0.1731, 0.8269, 0.6805]], "relaxed_in": "r²SCAN", "starting_structure": "a calculated one from the Alexandria database"}, "values": {"refractive_index_at_long_wavelengths": 2.24, "electronic_permittivity": 5.45, "refractive_index_at_589_nm": 1.43, "refractive_index_at_589_nm_by_polarisation": {"across c": 1.64, "along c": 1.63}, "birefringence_at_long_wavelengths": 1.419, "birefringence_at_589_nm": 1.917, "abbe_number": null, "onset_of_direct_absorption_at_1_per_μm_eV": 1.08, "onset_above_band_gap_eV": 0.08, "onset_of_direct_absorption_at_10_per_μm_eV": 1.09, "direct_absorption_at_589_nm_per_μm": 14, "efficiency_of_an_ideal_solar_cell_0.5_μm_thick_by_direct_absorption_percent": 18.0}, "ground_state": {"method": "r²SCAN", "program": "dft", "energy_above_hull_meV_per_atom": 16, "magnetic_order": "antiferromagnetic"}, "notes_on_the_results": {"notes": ["Every transition is moved up by 0.42 eV, which makes the least direct gap 1.08 eV, as in HSE06. The band gap in HSE06 is 1.01 eV, and without phonons nothing is absorbed between the two.", "The transition across r²SCAN's least direct gap is weak: its Kane energy 2|p|²/m is 0.27 eV, as a mean over polarisations (0.26 across c and 0.27 along c). No transition at that point up to 3.0 eV higher has a mean Kane energy of 1 eV. But absorption is strong just above that gap, so the transition across the least direct gap doesn't describe the edge.", "Some polarisation reaches 1 per μm at 1.08 eV, but from 1.44 to 2.00 eV none does, and only at 2.05 eV do they all. In between, the strongest absorption falls back to 0.00 per μm, at 1.70 eV.", "Up to 8 eV, the mean ε₂, smoothed by 0.1 eV, has peaks of 17 at 1.1 eV, 0.97 at 2.2 eV, 2.5 at 2.9 eV and 2.1 at 5.2 eV.", "Light of 589 nm lies above the direct gap, so the index there is the real part of a complex one, which we haven't tested and which can change fast with the wavelength. The mean index rises by 0.2449 from 656 to 486 nm, for an Abbe number of 1.6, which doesn't count, since the crystal absorbs at or near those wavelengths.", "The mean indices, the absorption, its onsets and the efficiency are from n and k averaged over the three principal polarisations, whose permittivities are the eigenvalues of the complex tensor. The electronic permittivity is the mean of those eigenvalues in the static limit, and so needn't be the mean index squared. At 589 nm the three polarisations have indices of 0.18, 2.02 and 2.10, and coefficients 4πk/λ of 16, 12 and 13 per μm. The calculated state has less symmetry than the space group, so the principal polarisations aren't those that the space group singles out, and this spectrum is that of one domain. A figure across c is from ε averaged over that plane. The onsets that are given for single polarisations are for linear ones, which needn't be these. Where the polarisations differ much, a real film or powder can be far from their mean, depending on its grains' size and orientation. For the first polarisation, ε₁ is negative, and a flat face would reflect 63% of the light, so the coefficient says how fast light dies away inside the crystal, and not how much of a beam is absorbed. Strong transitions at lower photon energies push at least one polarisation's ε₁ near or below zero there. Local fields and those transitions' lifetimes would move and weaken that resonance, so the values at this wavelength are only rough.", "Sunlight (AM1.5G) offers 47.8 mA/cm² above the band gap of 1.01 eV, of which a film 500 nm thick on a mirror, with no reflection at its front, absorbs 27.8 by direct transitions. With only the radiative loss of a perfect absorber with that gap, a film's efficiency would be 18.0%.", "At photon energies where a polarisation has a negative ε₁ and an ε₂ under 0.05, it reflects light and hardly absorbs it, so its k counts as zero in the absorption, the onsets and the efficiency. That holds for a uniform film, and for these smeared lines, which have no far tails. Lines with tails could absorb much of that light, and so could a film of very fine grains, unless all three ε₁ are negative. Counting that k would raise the efficiency from 18.0 to 29.3%. Part of the solar current comes from photon energies at which a polarisation has a negative ε₁, and a flat face would reflect over 90% of its light. Leaving those k out would lower the efficiency from 18.0 to 12.6%.", "The order of its spins splits polarisations that the given structure makes alike, so the spread of the onsets is unsure, and the birefringence may owe something to that order.", "The remaining notes are on the crystal's structure and ground state.", "In its magnetic order, a distortion strains the crystal by up to 0.9% and shifts atoms by up to 0.09 Å, which is averaged out in the structure that is given.", "Without a U, the gap in r²SCAN of a compound with moments on an open d shell can be several times too narrow."]}, "run_times": {"this_property": ["HSE06 single point with band energies (30 atoms, 18 k-points, bands at 7 k-points, spin-polarised): 29 s on 16 vCPUs (AMD EPYC).", "PBEsol+U single point (30 atoms, 8 k-points, spin-polarised): 10 s on 4 vCPUs (Intel Xeon).", "HSE06 single point (30 atoms, 18 k-points, spin-polarised): 37 s on 16 vCPUs (Intel Xeon).", "r²SCAN single point with independent-particle optics (30 atoms, 96 k-points, 48-point k-mesh for the optics, 219 bands, k·p interpolation between the k-points, spin-polarised): 55 s on 16 vCPUs (AMD EPYC).", "r²SCAN single point with independent-particle optics (30 atoms, 96 k-points, 1 k-point for the optics, 39 empty bands, spin-polarised): 36 s on 16 vCPUs (AMD EPYC).", "Together these used 43 vCPU-minutes."]}}